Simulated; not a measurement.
{"molecule": "LiMe", "what": "The cross section and rate for the ionisation of methyllithium by electrons, with its polarisability, in the gas", "formula": "CH3Li", "ligands": {"Me": "methyl"}, "about": "Each species is calculated as one molecule in vacuum, in its lowest form found. Molecules are chosen to fill series, and some have never been made.", "series": ["The ions of MMe, in the gas", "The ions of LiX, in the gas"], "method": {"structure": "The lowest form found of the neutral, a singlet, from starts that the learned potential OrbMol-v2 proposed. It was relaxed in ωB97X-D3(BJ), in PySCF.", "cross_section": "The binary-encounter-Bethe (BEB) model of Kim and Rudd (Phys. Rev. A 50, 3954), a formula with no fitted constant, on the binding and kinetic energies of Hartree–Fock orbitals from PySCF 2.15.1. Those are in def2-TZVP. The level with the largest share (100%) of the orbital that ωB97X-D3(BJ)'s ion lacks is moved to ωB97M-V's vertical ionisation energy, as is any that lies above that, and the others keep Hartree–Fock's energies, which are often too deep. The rates depend strongly on those levels, so they're rougher than the peak. It's the total over all the ions that a collision gives, but leaves out excitation followed by autoionisation. Orbitals of like energies are listed together.", "on_G₀W₀'s_levels": "The same sum, on ωB97X-D3(BJ)'s orbitals in that basis, with their binding energies from PySCF's G₀W₀ (density-fitted, by analytic continuation), and with no level moved. Each estimates a band of the photoelectron spectrum, without spin–orbit coupling, though beyond about 20 eV a real band often breaks up into satellites. Levels that DFT puts deeper than 40 eV only keep DFT's energies, and are marked so. A level's make-up is Löwdin's, in the free atoms' orbitals.", "dipole_and_polarisability": "ωB97M-V without its VV10 term, in PySCF, with all electrons in x2c-TZVPPall and diffuse functions. The polarisability is the electronic part alone, from the dipole in small static fields."}, "checks_against_measurements": ["On 13 measured peak cross sections of main-group molecules (etchants, CO2 and halides of Si, Ga, Ge and Sn), BEB on Hartree–Fock's levels is off by a mean of 1.54 Å² (20.6%), and it misses the limits that were set beforehand (20% in values, 50% in their differences, and 85% of those with the right sign). Its mean signed error is -9.8%, and its largest is 3.71 Å². Its differences between related molecules are 38% off, and 10 of the 11 that are clearly not zero have the right sign. On those 13, BEB on G₀W₀'s levels is off by 22.7%, and misses the limits too. On 7 more (alcohols, oxides of nitrogen and C2H2), which are too few to judge, the two are off by 12.5% and 20.6%, or 16.1% and 19.5% with a rough value for SiMe4.", "The rates, and the cross sections away from the peak, aren't checked.", "On 240 measured photoelectron bands up to 20 eV, of 50 small closed-shell molecules with no metal (matched in order), G₀W₀ is off by a mean of 0.24 eV (1.6%) and at most 1.0 eV, which passes the limit of 3% that was set beforehand. On 58 measured first bands of closed shells, many with heavy atoms, G₀W₀ is off by a mean of 0.15 eV (1.3%) and at most 0.5 eV, which passes the limit of 3% that was set beforehand. Radicals' aren't checked.", "On 16 measured polarisabilities (of hydrides, halides, three metallocenes and OsO4), ωB97M-V is off by a mean of 0.31 Å³ (3.6%), which passes the limit of 6% that was set beforehand, as do its trends. It had no case like this one, so this counts as unchecked."], "vertical_ionisation_energy_eV": {"ωB97M-V": 7.6, "PBE0-D3(BJ)": 7.43, "r²SCAN-D4": 7.28, "B2GP-PLYP-D3(BJ)": 7.43, "CCSD(T)": 7.48}, "Hartree–Fock_orbitals_[binding_eV,kinetic_eV,electrons]": [[7.8, 25.3, 2, "moved to the ionisation energy"], [12.3, 24.3, 4], [22.4, 31.8, 2], [66.0, 98.0, 2], [302.4, 436.0, 2]], "BEB_cross_section_Å²": {"8 eV": 0.117, "10 eV": 0.72, "12 eV": 1.25, "15 eV": 2.37, "20 eV": 3.82, "30 eV": 5.42, "50 eV": 6.29, "70 eV": 6.2, "100 eV": 5.71, "200 eV": 4.22, "500 eV": 2.35, "1000 eV": 1.4}, "its_peak": {"eV": 55, "Å²": 6.31}, "BEB_rate_coefficient_for_Maxwellian_electrons_m³_per_s": {"kT = 2 eV": {"value": 7.4e-16, "with_the_methods'_highest_and_lowest_ionisation_energies": [7.4e-16, 9.1e-16]}, "kT = 3 eV": {"value": 3.8e-15, "with_the_methods'_highest_and_lowest_ionisation_energies": [3.8e-15, 4.4e-15]}, "kT = 5 eV": {"value": 1.7e-14, "with_the_methods'_highest_and_lowest_ionisation_energies": [1.7e-14, 1.8e-14]}, "kT = 10 eV": {"value": 6.2e-14, "with_the_methods'_highest_and_lowest_ionisation_energies": [6.2e-14, 6.6e-14]}}, "on_G₀W₀'s_levels": {"G₀W₀_levels_[binding_eV,kinetic_eV,electrons,make-up]": [[7.5, 26.0, 2, "83% C 2p"], [11.7, 24.7, 4, "57% C 2p, 40% H 1s"], [19.6, 32.6, 2, "51% C 2s, 44% H 1s"], [57.0, 97.9, 2, "99% Li 1s", "DFT's"], [276.5, 435.6, 2, "100% C 1s", "DFT's"]], "BEB_cross_section_Å²": {"8 eV": 0.154, "10 eV": 0.767, "12 eV": 1.36, "15 eV": 2.59, "20 eV": 4.1, "30 eV": 5.82, "50 eV": 6.7, "70 eV": 6.59, "100 eV": 6.06, "200 eV": 4.47, "500 eV": 2.49, "1000 eV": 1.48}, "its_peak": {"eV": 54, "Å²": 6.72}, "BEB_rate_coefficient_for_Maxwellian_electrons_m³_per_s": {"kT = 2 eV": 8.1e-16, "kT = 3 eV": 4.1e-15, "kT = 5 eV": 1.8e-14, "kT = 10 eV": 6.6e-14}, "agreement": "Its first level, at 7.48 eV, is 2% below ωB97M-V's vertical ionisation energy. Its peak is 6% above that on Hartree–Fock's levels, and its rate at kT = 3 eV is 9% above theirs."}, "in_ωB97M-V": {"dipole_moment_D": 5.65, "mean_polarisability_Å³": 5.39}, "atoms_in_ωB97X-D3(BJ)_Å": "Li 0.000 0.000 0.000; C -0.563 1.147 -1.492; H -1.545 1.613 -1.327; H -0.647 0.603 -2.444; H 0.133 1.976 -1.682", "run_times": ["ωB97X-D3(BJ) relaxations of a neutral species, with its vibrations, and its single points in four functionals and with spin–orbit coupling, and its ions at that structure, its Hartree–Fock orbitals and its dipole in small fields, in PySCF (5 atoms): 57 s on 4 vCPUs (AMD EPYC).", "ωB97X-D3(BJ) single points of a neutral and its cation, with the neutral's Hartree–Fock orbitals and G0W0 levels, in PySCF (5 atoms): 8 s on 4 vCPUs (AMD EPYC)."]}